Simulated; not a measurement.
{"formula": "Mg2Ir2P", "space_group": "P4/mbm", "property": "optical response and colour of a metal", "method": {"name": "r²SCAN", "program": "dft", "known_error": "In our tests on 21 metals, its reflectance near 633 nm missed the measured one by 4 percentage points in the median, but by 19 to 28 in copper, TiN and AuAl₂, and in an earlier test by 38 in VN."}, "notes": ["The spectrum is that of independent particles, without local fields or spin–orbit coupling. The free electrons' damping isn't calculated, but taken as 0.1 eV. The transitions between bands are smeared by 0.1 eV, and their lifetimes, which would smooth peaks and dips, are left out.", "A reflectance is a flat surface's at normal incidence, and the colour is that of its mirror reflection in daylight. They and ε are means over polarisations. The film is free-standing and has that mean ε, and the sunlight is AM1.5G. The sphere is far smaller than the wavelength, and a value for a range is a mean over photon energy.", "The lowest plasmon is taken as the first energy at which ε₁ rises through zero with an ε₂ under 2, or under 5 if that zero is sharp. The strongest peak of energy loss can lie far higher. Over 8 eV ε₁ often grazes zero, so the plasmon can be many eV wide, and another zero could have counted. Its energy hasn't been tested against measurement."], "values": {"unscreened_plasma_energy_of_free_electrons_eV": 4.41, "least_unscreened_plasma_energy_over_polarisations_eV": 3.83, "polarisation_of_plasmon_and_onset": "along c", "lowest_plasmon_eV": 12.99, "interband_onset_eV": null, "reflectance_percent": {"450 nm": 44, "550 nm": 46, "633 nm": 46, "650 nm": 46}, "permittivity_at_633_nm": {"ε1": 7.4, "ε2": 8.0}, "interband_ε2": {"0.5 eV": 66, "0.75 eV": 25, "1 eV": 16, "1.25 eV": 13, "1.5 eV": 9.2, "2 eV": 8.6, "3 eV": 13, "5 eV": 7.3}, "colour_CIELAB": {"L*": 74, "a*": 0, "b*": 2, "C*": 2}, "sunlight_absorbed_by_an_opaque_piece_percent": 46, "daylight_through_a_10_nm_film_percent": 33, "width_of_hyperbolic_range_eV": 0.19, "absorption_of_a_small_sphere_in_water_um2_per_um3": {"400 to 700 nm": 18, "700 to 1350 nm": 8.3}, "mean_interband_ε2_from_800_to_2500_nm": 22}, "structure": {"cell": {"a": 6.062, "c": 4.356}, "sites": [["Mg", "4g", 0.1623, 0.6623, 0], ["Ir", "4h", 0.3446, 0.8446, 0.5], ["P", "2b", 0, 0, 0.5]], "relaxed_in": "r²SCAN", "starting_structure": "a calculated one from the Alexandria database"}, "ground_state": {"method": "r²SCAN", "program": "dft", "energy_above_hull_meV_per_atom": 116, "magnetic_order": "none"}, "notes_on_the_results": {"notes": ["The free electrons' plasma energy is 4.41 eV (3.8 across c and 5.4 along c). The plasmon is given for light polarised along c, where the crystal conducts best. That polarisation's ε₁ first rises through zero at 2.81 eV, but with an ε₂ of 5.6 that is too damped to count as a plasmon. The lowest zero that is sharp, or has little loss, is the plasmon at 12.99 eV.", "Up to 8 eV, the mean ε₂ of the transitions between bands has a local peak of 16 at 2.6 eV. For light polarised along c, the ε₂ of the transitions between bands is already over 1 at 0.3 eV, the lowest energy that is looked at, so no onset is given. A clear window, in which it stays under 1 just above the plasmon, is looked for only where the plasmon lies under 5 eV.", "At 633 nm, by axis, ε is 14 + 8.9i across c and −5.8 + 6.2i along c. Depending on the polarisation, it reflects 38% across c and 61% along c, a contrast of 22 points by the unrounded values.", "The absorption of a small sphere of it in water has no strong, clear peak between 0.5 and 5 eV, but rises to 61 μm² per μm³ by 5 eV. The sphere's plasmon needs ε₁ near −3.5 and a small ε₂.", "From 1.74 eV to 1.93 eV the crystal is hyperbolic: ε₁ is negative for one polarisation and positive for another, and in both larger in size than ε₂. The loss matters least at 1.78 eV, where ε is 8.6 + 7.3i across c and −9.0 + 7.7i along c. Its lower end is set by the positive ε₁, and just beyond it ε is 7.4 + 7.5i across c. Its upper end is set by the negative ε₁, and just beyond it ε is −6.2 + 6.2i along c."]}, "run_times": {"this_property": ["r²SCAN single point with independent-particle optics (10 atoms, 350 k-points, 175-point k-mesh for the optics, 130 bands, k·p interpolation between the k-points): 81 s on 4 vCPUs (Intel Xeon)."]}}